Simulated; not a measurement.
{"formula": "CuMg30NiO32", "space_group": "P4/mmm", "property": "band gap and magnetic moments under pressure", "method": {"name": "r²SCAN+U (U = 2.4 eV on Ni), from cells of slightly less and more volume with the shape and atoms relaxed, at 0 K", "program": "dft", "known_error": "In our tests of r²SCAN on nine mostly stiff crystals without moments, the gap's dE/d ln V was on average 1.0 eV from the measured one and its dE/dP 7 meV per GPa, though a soft crystal's error per GPa can be many times that, and those tests say nothing of a magnet's slopes."}, "notes": ["The remaining notes are on the crystal's structure and ground state.", "r²SCAN binds monovalent Cu in oxides too weakly against divalent Cu and the metal, by about 0.1 eV for each Cu atom in our test against measurement. So it makes Cu₂O unstable against CuO and Cu, though the real one is stable.", "r²SCAN+U can choose the wrong magnetic order, or give one to a crystal that really has none."], "caution": "The crystal's structure or ground state is in some doubt; see the notes after the results.", "structure": {"cell": {"a": 8.388, "c": 8.452}, "sites": [["Cu", "1a", 0, 0, 0], ["Mg", "1c", 0.5, 0.5, 0], ["Mg", "1d", 0.5, 0.5, 0.5], ["Mg", "2e", 0, 0.5, 0.5], ["Mg", "2f", 0, 0.5, 0], ["Mg", "4j", 0.2493, 0.2493, 0], ["Mg", "4k", 0.2493, 0.2493, 0.5], ["Mg", "8s", 0.2475, 0, 0.2517], ["Mg", "8t", 0.2496, 0.5, 0.2502], ["Ni", "1b", 0, 0, 0.5], ["O", "2g", 0, 0, 0.2607], ["O", "2h", 0.5, 0.5, 0.2494], ["O", "4i", 0, 0.5, 0.2484], ["O", "4l", 0.2467, 0, 0], ["O", "4m", 0.2537, 0, 0.5], ["O", "4n", 0.2491, 0.5, 0], ["O", "4o", 0.2502, 0.5, 0.5], ["O", "8r", 0.2497, 0.2497, 0.2497]], "relaxed_in": "r²SCAN+U (U = 2.4 eV on Ni)", "starting_structure": "a calculated one from the Materials Project"}, "values": {"gap_slope_with_pressure_meV_per_GPa": -6.4, "gap_slope_with_log_volume_eV": 1.08, "least_direct_gap_slope_with_log_volume_eV": null, "log_moment_slope_with_log_volume": 0.02, "hydrostatic_bulk_modulus_GPa": 168}, "ground_state": {"method": "r²SCAN+U", "program": "dft", "energy_above_hull_meV_per_atom": 9, "band_gap_eV": 0.73, "magnetic_order": "ferromagnetic", "kind_of_order_is_decided_in_this_method": false}, "notes_on_the_results": {"notes": ["With 2% less and more volume (steps of 0.02 in ln V), and the shape and atoms relaxed, in the same magnetic order, the pressure changes by +3.50 and −3.23 GPa, which is a bulk modulus of 168 GPa. Each 1% of volume changes a by 0.32% and c by 0.35%.", "The r²SCAN+U gap changes by −22 meV when squeezed and by +21 meV when stretched, so dE/d ln V is 1.08 eV and dE/dP is −6.4 meV per GPa.", "The least direct gap is given no slope, since the cell folds the bands of a smaller one.", "The integral of the spin density's size, which is 0.05 μB per atom, changes by −0.05% when squeezed and by +0.05% when stretched, so d ln m/d ln V is 0.02. The net moment doesn't change.", "The remaining notes are on the crystal's structure and ground state.", "The magnetic order is undecided, since the lowest states are too close to rank with confidence.", "The crystal has moments on Cu, which has no U, and in our tests on such compounds the gap in r²SCAN+U was typically a third of HSE06's."]}, "run_times": {"this_property": ["r²SCAN+U relaxation in a fixed cell, 5 runs (64 atoms, 5×5×5 k-mesh, spin-polarised): from 70 s (2 steps) to 2.3 min (4 steps) on 16 vCPUs (Intel Xeon), summing to 8.8 min.", "r²SCAN+U single point with band energies, 3 runs (64 atoms, 5×5×5 k-mesh, bands at 27 k-points, spin-polarised): 87 s to 1.7 min each on 16 vCPUs (Intel Xeon), summing to 4.8 min.", "Together these used 3.6 vCPU-hours."]}}